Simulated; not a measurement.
{"material": "amorphous Si₅₄K₃₀B₈Na₈ oxide", "nominal_atomic_percent": {"B": 3.35, "K": 12.55, "Na": 3.35, "O": 58.16, "Si": 22.59}, "how_its_cells_were_made": "The learned potential PET-MAD-S 1.6 cooled 6 melts of about 99 atoms (starting temperature 3800 to 4500 K) at 100 to 120 K/ps, with its pressure corrected to DFT's, to 45% of their starting temperature, and then to 300 K in a few ps. VASP, in r²SCAN+rVV10 without spin, then relaxed each glass's atoms and volume at 0 K. Springs kept the hot anions from pairing. So fast a quench leaves more disorder than a real glass has, and the composition may really crystallise or unmix.", "caution": "Some of these results are doubtful; see the notes after them.", "cell": "Number 3 of 6. One cell's values scatter about the glass's.", "atoms_in_the_cell": {"B": 4, "K": 13, "Na": 3, "O": 60, "Si": 23}, "structure": {"method": "A learned potential's quench, last relaxed in r²SCAN+rVV10 by our DFT code.", "cubic_cell_side_angstrom": 11.81, "positions_angstrom": {"B": [[1.14, 2.88, 7.13], [7.34, 3.62, 10.25], [0.82, 3.85, 1.7], [7.82, 6.27, 8.35]], "K": [[10.59, 2.39, 10.0], [7.55, 3.01, 1.62], [1.75, 1.33, 4.15], [5.32, 2.67, 4.73], [9.68, 3.94, 7.11], [2.81, 5.99, 5.69], [7.75, 6.66, 11.68], [5.58, 7.04, 2.96], [7.22, 0.62, 8.46], [9.25, 0.43, 3.57], [4.37, 3.17, 0.2], [1.71, 4.16, 10.22], [10.55, 7.6, 3.2]], "Na": [[3.4, 0.94, 8.14], [10.72, 11.09, 0.8], [0.49, 4.47, 4.46]], "O": [[3.54, 6.34, 9.77], [4.78, 4.12, 2.49], [9.45, 10.59, 7.68], [9.92, 1.66, 1.1], [7.51, 10.66, 1.27], [1.66, 10.06, 8.96], [7.97, 3.0, 9.37], [1.16, 7.71, 1.67], [10.66, 7.27, 10.49], [6.69, 9.33, 10.47], [7.37, 5.72, 7.19], [4.55, 8.68, 9.22], [3.08, 10.17, 6.82], [7.87, 8.03, 2.0], [11.09, 7.18, 7.92], [5.58, 5.47, 5.18], [0.86, 0.16, 10.77], [9.74, 9.97, 2.54], [5.46, 10.27, 5.73], [4.89, 7.68, 11.6], [10.12, 8.54, 5.88], [8.96, 8.82, 9.36], [6.86, 0.97, 2.86], [3.07, 0.75, 11.56], [2.82, 3.73, 4.42], [2.78, 11.69, 1.99], [4.85, 6.6, 7.46], [0.6, 0.84, 1.38], [9.37, 9.14, 0.12], [0.3, 3.04, 6.2], [4.98, 0.7, 9.75], [3.3, 10.45, 4.25], [2.25, 3.66, 1.82], [0.29, 3.28, 0.42], [5.65, 0.61, 0.54], [6.74, 4.24, 11.18], [6.91, 9.59, 7.82], [2.43, 8.3, 11.3], [9.0, 5.92, 8.9], [2.81, 5.94, 2.99], [9.63, 1.47, 7.48], [0.49, 5.27, 1.85], [11.8, 3.03, 2.69], [0.68, 9.0, 6.66], [6.56, 7.86, 5.86], [2.77, 5.94, 0.42], [11.15, 9.94, 10.2], [8.06, 10.06, 5.5], [5.25, 10.68, 2.52], [0.1, 6.61, 5.41], [10.57, 11.31, 5.75], [4.41, 10.34, 11.33], [11.33, 4.88, 9.32], [11.68, 0.02, 8.34], [3.27, 9.11, 1.96], [3.96, 0.68, 5.92], [1.96, 2.71, 8.06], [1.22, 10.25, 0.67], [7.02, 7.2, 9.0], [2.57, 7.79, 7.83]], "Si": [[10.38, 0.12, 7.34], [5.11, 9.07, 10.71], [7.4, 8.78, 9.12], [6.72, 9.43, 6.2], [11.46, 7.72, 6.44], [3.95, 7.35, 8.54], [4.57, 0.18, 11.17], [3.97, 10.94, 5.67], [3.42, 7.03, 11.25], [1.97, 9.3, 7.56], [1.79, 6.2, 1.77], [11.4, 2.13, 1.36], [9.57, 10.03, 6.14], [10.62, 6.26, 9.18], [2.01, 8.91, 0.96], [3.29, 4.26, 3.0], [10.07, 8.8, 10.54], [3.66, 10.54, 2.67], [6.07, 6.36, 6.35], [1.78, 0.05, 0.54], [8.55, 9.41, 1.62], [0.46, 10.96, 9.6], [6.37, 11.68, 1.85]]}}, "density": {"method": "The volume that VASP's r²SCAN+rVV10 gave after the learned potential's quench.", "known_error": "It was 4% from the measured density (root mean square) in 45 oxide glasses and dense films.", "g_per_cm3": 2.24}, "thermal_conductivity": {"method": "Calculated by the harmonic theory of Allen and Feldman, in r²SCAN+rVV10 without spin, by our plane-wave PAW DFT code. That relaxed the cell's atoms again at its volume, to 0.003 eV/Å, and found its force constants by perturbation theory, at 500 eV and Γ. They were interpolated to 4×4×4 wavevectors, with the long-ranged forces of the Born charges. A mode's diffusivity sums its couplings to the others by the heat flux, and we gave that sum's delta function a Gaussian's standard deviation of 1.2 meV, which is four spacings of the lower half of the modes. The modes have Bose–Einstein statistics, and the structure is frozen at every temperature. Anharmonicity, the long free paths of sound waves, any electrons' heat and a film's interfaces are left out.", "known_error": "It usually reads low, and it failed its check on films. For about 55 bulk oxide glasses at room temperature, it gave a median 0.8 of the measured value, and 0.65 to 1.1 for eight in ten. About a quarter of those were measured as diffusivities, which we multiplied by our own heat capacities. For 19 oxide and nitride films the median was 0.8 too, but that range was 0.5 to 1.6, and it predicted the changes between one laboratory's films no better than assuming none. In–Zn and In–Ga–Zn oxides read 0.45 to 0.75, and no oxide of Hf or Zr could be checked. Other temperatures are nearly unchecked, and the cold values can be much lower still, as Si₃N₄'s was at 100 K.", "cautions": ["Some of these results are doubtful; see the notes after them."], "at_300_k_w_per_m_k": 0.523, "along_x_y_and_z_at_300_k_w_per_m_k": [0.635, 0.436, 0.498], "by_temperature_w_per_m_k": {"100 K": 0.318, "150 K": 0.401, "200 K": 0.455, "250 K": 0.494, "300 K": 0.523, "400 K": 0.564, "500 K": 0.59, "600 K": 0.608}, "notes_on_the_results": {"cautions": ["In this cell, some interpolated modes away from Γ are imaginary, and are left out."]}}, "dielectric_response": {"method": "Perturbation theory in r²SCAN+rVV10 by our DFT code, on a shifted 2×2×2 mesh, with the ions' part from the harmonic modes at Γ. One soft mode can dominate that part in a cell.", "known_error": "These weren't themselves checked against measurements. In 356 oxide cells both constants were a median 2% above those of a method in VASP, whose static constant erred by about 25% against measured oxides. That one was 1.6 to 1.8 times too high for five of nine films with much La or Zr, and only 0.4 to 0.6 of the four highest measured constants, those of Nb₂O₅, SrTa₂O₆, LaLuO₃ and a bismuth borate.", "electronic_dielectric_constant": 2.17, "static_dielectric_constant": 8.44, "mean_born_charges_e": {"B": 1.68, "K": 1.16, "Na": 1.05, "O": -1.56, "Si": 3.0}}, "notes_on_the_results": {"caution": ["In this cell, as last relaxed in r²SCAN+rVV10 by our DFT code, boron has only two neighbours within 2 Å at 2 of 4 sites. The learned potential's fast quench often leaves such atoms, which a real glass needn't have. In r²SCAN+rVV10, cells with them typically have a harmonic mode at 1,800 to 2,100 cm⁻¹, which cells without them lack."]}, "run_times": ["r²SCAN+rVV10 relaxation, perturbation theory with a field and Allen–Feldman sums in our DFT code (103 atoms): 529 s on 16 vCPUs (AMD EPYC)."]}